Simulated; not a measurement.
{"material": "amorphous SiO₂/largely crystalline HfO₂ with an oxide layer of 50% Al and 50% Eu", "family": "dipole layers between amorphous silica and largely crystalline hafnia", "design": {"dopant": "Eu", "codopant": "Al", "share": 50}, "added_cations_1e14_per_cm2": {"Al": 3.63, "Eu": 3.63}, "method": "Learned potentials made this structure. NEP89 quenched the two films, and PET-MAD relaxed them, and then, with every mass set to 25 u, melted the middle of the stack at 5000 K, held it at 3200 K for 4.5 ps, cooled it to 1400 K in 9 ps and then to 100 K, and relaxed it. r²SCAN in VASP at 420 eV (PAW, Γ point, dipole correction) then relaxed it for up to 12 steps, towards 0.12 eV/Å. Atoms tagged 0 stayed where the potentials put them, and those tagged 2 moved as one body. A threshold shift is the vacuum step of a blank, which is the same stack with a layer of HfO₂, less this stack's. The learned potential is poor for open 4f shells, so it melted Y in place of Eu, and only the DFT relaxation tells the two apart. There Eu is trivalent, with its 4f electrons held in the core, so their levels are left out of the gap. Our DFT code has no PAW file of Eu, Gd or Yb with 4f in the core, so VASP calculated these cells. The undoped ones are our DFT code's.", "check_against_measurements": "This method missed its check: for six elements, differences between mean shifts were 0.32 V off, where 0.25 was allowed and predicting no change gives 0.44. That supports a large change's direction, and not its size. The other quantities are unchecked. Measured with Al alone, in other stacks: +40 mV for each 10¹⁴/cm² (Suarez-Segovia et al., IEEE Electron Device Letters), and +0.12 V for 0.56 nm of its oxide (Zheng et al., IEEE Transactions on Electron Devices, 2022). No measured shift was compared for Eu.", "limits": "There is no silicon channel, gate metal or fixed charge, and the layer was put at the interface by hand. The potentials have no explicit long-range electrostatics. PET-MAD's energies favour large dipoles more than r²SCAN's do, so it probably exaggerates differences between layers. The slab's free faces can set its gap. The melt's height is fixed by an assumed volume for each oxide, which the added thickness mostly repeats.", "note": "This is one small glass. Its step scatters from glass to glass by 0.6 to 1.2 V, depending on the layer, so only the mean of many is a prediction. A state's shares are of its weight inside VASP's PAW spheres, and another division would give other shares.", "zero_of_the_shifts": "The blank only adds HfO₂ to HfO₂, which should shift nothing, yet its vacuum step lies 0.26 ± 0.05 V from that of the stack with no layer, for an unknown cause. So the zero of these shifts is unsure by about that much, and those from the blank were mostly more negative than the measured ones. This layer's mean shift is negative from the blank and positive from the stack with no layer, so the calculation doesn't show which way it moves a threshold.", "threshold_shift_of_all_cells_V": {"mean": -0.202, "standard_error": 0.072, "cells": 128, "mean_from_the_stack_with_no_layer": 0.062}, "r2SCAN": {"vacuum_step_hafnia_less_silica_eV": -1.475, "slab_gap_eV": 4.2, "highest_filled_state_shares": {"O": 0.94, "Si": 0.0, "Hf": 0.02, "Al": 0.02, "Eu": 0.02}, "lowest_empty_state_shares": {"O": 0.14, "Si": 0.0, "Hf": 0.84, "Al": 0.0, "Eu": 0.02}, "threshold_shift_V": 0.507, "largest_force_left_eV_per_angstrom": 0.117, "dopants": {"Al": {"effective_coordination_number": 3.81, "oxygen_bond_angstrom": 1.769, "share_of_its_oxygens_on_Si": 0.5, "share_of_its_oxygens_on_Hf": 0.5}, "Eu": {"effective_coordination_number": 5.36, "oxygen_bond_angstrom": 2.317, "share_of_its_oxygens_on_Si": 0.17, "share_of_its_oxygens_on_Hf": 0.87}}, "Si_O_Si_bridges": 43, "oxygens_on_one_Si": 10, "O_O_bonds": 0}, "structure_from_the_learned_potentials": {"cell_angstrom": [10.5, 10.5, 29.0], "elements": "O O O Si O O Si O O Si Si Si O O Si Si O Si O Si O Si Si Si O O Si O Si O O O Si Si O O Si O O Si O O Si O O O O O O O O O O Si O Si Si O O Si O O O O O O O O Si O O O O Hf Hf O O O O O O O O Hf Hf O O Hf O O O Hf O O O O Hf Hf O O O O Hf O Hf O O O Hf O Hf Hf O O O O O Hf Hf Hf O O O Hf Hf O O Hf O Hf O O O Hf O Hf O O O O Hf O Hf O Al O Eu O O O O Al O Eu O Eu O O O O Al O Eu Al", "tags": "01101111001111000100001000001101110101111011110100001100111001111000101021211221222121121211111111222211122221221211122112212211122222112112221111111111111111111111", "positions_angstrom": [[9.99, 1.163, 5.418], [7.401, 3.018, 13.007], [3.863, 4.722, 11.734], [6.334, 0.602, 7.208], [10.298, 8.156, 9.342], [8.623, 6.267, 12.776], [8.216, 2.874, 11.571], [5.232, 3.449, 18.618], [8.33, 4.993, 7.911], [7.31, 4.896, 9.175], [1.226, 2.752, 8.796], [3.546, 7.781, 9.243], [7.977, 1.442, 10.876], [0.612, 3.447, 10.094], [10.016, 8.405, 7.799], [2.273, 7.023, 7.028], [2.165, 5.665, 6.13], [3.957, 6.309, 12.036], [5.89, 4.426, 8.494], [10.462, 2.546, 6.207], [2.137, 4.033, 8.2], [7.879, 7.685, 5.985], [3.499, 3.405, 12.652], [8.198, 4.75, 6.294], [9.816, 9.944, 7.298], [5.176, 10.099, 6.656], [4.969, 8.501, 6.878], [7.59, 0.715, 6.19], [7.752, 3.072, 14.605], [7.145, 6.229, 10.126], [8.616, 7.689, 7.422], [4.407, 2.074, 12.289], [0.592, 3.786, 11.661], [9.998, 9.058, 10.635], [2.608, 6.528, 8.553], [7.836, 3.855, 10.342], [9.007, 10.452, 5.973], [1.904, 3.144, 12.376], [0.505, 5.398, 11.931], [7.287, 0.144, 10.2], [3.145, 0.105, 11.268], [3.49, 7.952, 6.434], [2.042, 7.134, 14.5], [9.002, 9.18, 14.961], [0.598, 10.262, 10.617], [6.348, 3.098, 15.477], [8.546, 9.016, 5.221], [9.727, 3.072, 12.151], [6.987, 0.029, 8.573], [0.841, 7.789, 7.077], [8.214, 6.169, 5.451], [1.482, 3.083, 5.847], [7.127, 8.467, 12.461], [4.579, 0.489, 11.9], [6.249, 7.796, 6.14], [5.566, 3.624, 7.095], [10.183, 6.631, 12.609], [3.824, 7.244, 10.721], [2.08, 1.394, 9.185], [2.477, 4.132, 6.615], [10.492, 2.224, 7.79], [8.546, 4.43, 15.095], [5.798, 0.118, 10.891], [2.641, 9.164, 9.223], [3.768, 3.787, 14.173], [5.664, 2.043, 7.408], [4.088, 3.887, 6.467], [4.992, 8.235, 8.467], [2.109, 10.487, 10.037], [6.736, 4.058, 6.047], [5.448, 6.681, 12.599], [9.41, 3.754, 5.864], [3.497, 0.35, 21.765], [6.2, 9.373, 18.269], [2.084, 5.607, 22.25], [8.068, 5.998, 17.38], [10.272, 0.082, 17.44], [8.705, 2.108, 23.729], [8.707, 9.104, 23.731], [2.651, 2.084, 20.005], [0.969, 0.357, 21.965], [6.22, 3.858, 21.965], [0.647, 9.108, 23.777], [6.2, 5.28, 18.348], [10.001, 0.356, 23.357], [10.063, 5.67, 19.522], [0.028, 7.313, 17.379], [2.085, 9.106, 22.25], [4.811, 5.583, 19.866], [8.706, 5.608, 23.732], [5.512, 7.234, 18.155], [8.872, 3.732, 19.723], [7.674, 2.22, 20.226], [4.274, 2.065, 16.391], [4.87, 9.078, 19.925], [5.307, 8.053, 15.023], [3.85, 7.377, 19.708], [8.524, 0.022, 16.233], [8.748, 7.351, 21.772], [3.455, 9.104, 23.723], [8.749, 0.352, 21.774], [0.646, 2.108, 23.778], [1.093, 9.01, 18.181], [4.342, 9.146, 17.252], [1.104, 5.653, 18.248], [6.221, 0.359, 21.964], [3.495, 3.854, 21.767], [0.967, 3.857, 21.962], [4.748, 7.357, 23.352], [10.254, 2.296, 19.494], [7.337, 9.108, 22.257], [2.083, 2.108, 22.249], [7.536, 8.94, 19.965], [5.894, 2.107, 23.778], [2.292, 9.023, 20.028], [2.566, 7.292, 18.075], [5.214, 0.745, 18.729], [4.748, 0.356, 23.35], [10.001, 3.856, 23.356], [3.548, 0.186, 19.644], [10.186, 8.815, 19.543], [0.97, 7.356, 21.964], [6.222, 7.358, 21.966], [3.566, 3.95, 19.668], [4.748, 3.856, 23.351], [5.895, 5.606, 23.779], [4.961, 5.224, 16.559], [4.128, 7.219, 16.408], [2.846, 6.858, 13.095], [7.335, 2.108, 22.256], [3.453, 2.105, 23.72], [3.455, 5.608, 23.721], [0.648, 5.606, 23.776], [10.0, 7.356, 23.356], [6.328, 0.141, 16.203], [8.77, 7.362, 19.174], [3.497, 7.352, 21.765], [2.269, 5.626, 20.076], [8.003, 8.567, 17.449], [8.746, 3.855, 21.774], [7.336, 5.608, 22.258], [5.895, 9.109, 23.778], [6.163, 1.974, 17.447], [7.538, 5.586, 19.965], [7.213, 6.865, 11.781], [2.366, 4.022, 18.063], [1.182, 2.158, 17.943], [4.796, 10.032, 13.236], [2.554, 8.533, 15.204], [2.261, 0.224, 18.061], [10.322, 8.063, 11.868], [8.766, 4.438, 16.811], [8.553, 1.8, 15.258], [4.268, 10.366, 15.51], [0.402, 6.915, 14.128], [9.059, 0.348, 19.625], [2.514, 6.099, 15.652], [7.645, 0.645, 18.085], [10.388, 4.147, 17.359], [7.69, 3.544, 17.906], [5.687, 8.412, 13.355], [8.462, 9.543, 10.465], [8.962, 7.278, 15.663], [4.634, 3.68, 15.637]]}, "structure_after_r2SCAN": {"cell_angstrom": [10.5, 10.5, 29.0], "elements": "O O O Si O O Si O O Si Si Si O O Si Si O Si O Si O Si Si Si O O Si O Si O O O Si Si O O Si O O Si O O Si O O O O O O O O O O Si O Si Si O O Si O O O O O O O O Si O O O O Hf Hf O O O O O O O O Hf Hf O O Hf O O O Hf O O O O Hf Hf O O O O Hf O Hf O O O Hf O Hf Hf O O O O O Hf Hf Hf O O O Hf Hf O O Hf O Hf O O O Hf O Hf O O O O Hf O Hf O Al O Eu O O O O Al O Eu O Eu O O O O Al O Eu Al", "tags": "01101111001111000100001000001101110101111011110100001100111001111000101021211221222121121211111111222211122221221211122112212211122222112112221111111111111111111111", "positions_angstrom": [[9.99, 1.163, 5.418], [7.229, 2.905, 12.838], [3.761, 4.705, 11.579], [6.334, 0.602, 7.208], [10.299, 8.137, 9.334], [8.516, 6.318, 12.728], [8.168, 2.824, 11.495], [5.146, 3.294, 18.343], [8.33, 4.993, 7.911], [7.31, 4.896, 9.175], [1.223, 2.747, 8.774], [3.53, 7.798, 9.22], [8.021, 1.407, 10.776], [0.536, 3.401, 10.05], [10.016, 8.405, 7.799], [2.273, 7.023, 7.028], [2.165, 5.665, 6.13], [3.887, 6.273, 11.967], [5.89, 4.426, 8.494], [10.462, 2.546, 6.207], [2.137, 4.033, 8.2], [7.879, 7.685, 5.985], [3.412, 3.399, 12.516], [8.198, 4.75, 6.294], [9.816, 9.944, 7.298], [5.176, 10.099, 6.656], [4.969, 8.501, 6.878], [7.59, 0.715, 6.19], [7.554, 2.959, 14.433], [7.12, 6.228, 10.09], [8.616, 7.689, 7.422], [4.314, 2.077, 12.154], [0.493, 3.757, 11.604], [9.976, 9.058, 10.605], [2.608, 6.528, 8.553], [7.84, 3.847, 10.304], [9.007, 10.452, 5.973], [1.807, 3.135, 12.322], [0.371, 5.375, 11.785], [7.274, 0.112, 10.183], [3.111, 0.066, 11.189], [3.49, 7.952, 6.434], [1.89, 6.986, 14.414], [8.752, 9.079, 14.568], [0.575, 10.26, 10.571], [6.155, 2.939, 15.3], [8.546, 9.016, 5.221], [9.645, 3.054, 12.144], [6.987, 0.029, 8.573], [0.841, 7.789, 7.077], [8.214, 6.169, 5.451], [1.482, 3.083, 5.847], [6.948, 8.483, 12.306], [4.524, 0.49, 11.828], [6.249, 7.796, 6.14], [5.566, 3.624, 7.095], [10.09, 6.604, 12.491], [3.782, 7.305, 10.719], [2.081, 1.392, 9.139], [2.477, 4.132, 6.615], [10.492, 2.224, 7.79], [8.302, 4.356, 14.848], [5.78, 0.169, 10.859], [2.608, 9.167, 9.137], [3.678, 3.8, 14.023], [5.664, 2.043, 7.408], [4.088, 3.887, 6.467], [4.992, 8.235, 8.467], [2.076, 10.477, 9.965], [6.736, 4.058, 6.047], [5.386, 6.597, 12.533], [9.41, 3.754, 5.864], [3.32, 0.147, 21.388], [6.109, 9.216, 18.028], [1.907, 5.404, 21.873], [7.939, 5.872, 17.134], [10.162, -0.139, 17.022], [8.528, 1.905, 23.353], [8.53, 8.901, 23.354], [2.52, 1.886, 19.596], [0.792, 0.154, 21.588], [6.043, 3.655, 21.588], [0.47, 8.905, 23.4], [6.088, 5.123, 18.102], [9.824, 0.153, 22.98], [9.918, 5.462, 19.074], [-0.077, 7.143, 16.981], [1.908, 8.904, 21.874], [4.643, 5.413, 19.542], [8.529, 5.405, 23.356], [5.431, 7.079, 17.915], [8.759, 3.563, 19.401], [7.559, 2.037, 19.862], [4.051, 1.975, 16.221], [4.752, 8.926, 19.681], [5.142, 7.938, 14.858], [3.747, 7.241, 19.4], [8.351, -0.156, 15.924], [8.571, 7.148, 21.396], [3.278, 8.902, 23.346], [8.572, 0.149, 21.397], [0.469, 1.905, 23.401], [0.99, 8.808, 17.724], [4.218, 8.954, 17.123], [1.023, 5.489, 17.825], [6.044, 0.156, 21.588], [3.318, 3.651, 21.39], [0.79, 3.654, 21.585], [4.571, 7.154, 22.975], [10.169, 2.2, 19.039], [7.16, 8.905, 21.881], [1.906, 1.905, 21.873], [7.425, 8.728, 19.625], [5.717, 1.904, 23.402], [2.153, 8.87, 19.646], [2.463, 7.113, 17.79], [5.108, 0.581, 18.456], [4.571, 0.153, 22.974], [9.824, 3.653, 22.979], [3.407, -0.008, 19.262], [10.101, 8.592, 19.117], [0.793, 7.153, 21.587], [6.045, 7.155, 21.59], [3.423, 3.777, 19.316], [4.571, 3.654, 22.974], [5.718, 5.404, 23.402], [4.865, 5.116, 16.344], [4.031, 7.057, 16.23], [2.761, 6.783, 13.033], [7.158, 1.905, 21.88], [3.276, 1.902, 23.344], [3.278, 5.405, 23.345], [0.471, 5.403, 23.4], [9.824, 7.153, 22.979], [6.148, 0.02, 15.972], [8.681, 7.182, 18.81], [3.32, 7.15, 21.389], [2.094, 5.396, 19.722], [7.864, 8.445, 17.094], [8.569, 3.652, 21.397], [7.159, 5.405, 21.882], [5.718, 8.906, 23.401], [6.089, 1.818, 17.224], [7.408, 5.377, 19.678], [7.092, 6.862, 11.716], [2.318, 3.898, 17.664], [1.12, 2.021, 17.421], [4.676, 10.019, 13.156], [2.319, 8.384, 15.175], [2.198, 0.016, 17.582], [10.29, 8.058, 11.832], [8.679, 4.338, 16.535], [8.373, 1.703, 15.082], [3.974, 10.304, 15.441], [0.286, 6.789, 14.007], [9.071, 0.186, 19.269], [2.359, 5.912, 15.526], [7.544, 0.475, 17.792], [10.352, 4.049, 16.855], [7.616, 3.414, 17.61], [5.544, 8.413, 13.242], [8.438, 9.504, 10.445], [8.689, 7.116, 15.274], [4.471, 3.569, 15.503]]}, "run_times": ["melt and quench of 2 cells with the learned potential PET-MAD, 64 runs (164 atoms): 2,429 to 6,359 s each on 4 vCPUs (AMD EPYC, Intel Xeon).", "r²SCAN relaxation in VASP, 128 runs (164 atoms): 1,006 to 4,947 s each on 16 vCPUs (AMD EPYC, Intel Xeon).", "HSE06 single point in VASP, 4 runs (164 atoms): 1,212 to 1,855 s each on 16 vCPUs (AMD EPYC)."]}